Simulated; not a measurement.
{"formula": "MoCoP2", "space_group": "P6_3/mmc", "property": "orbital make-up of the electronic states", "method": {"name": "r²SCAN, with Löwdin's projections of the states", "program": "our DFT code", "known_error": "In our tests on 61 crystals, our DFT code and VASP agreed within 0.05 eV on a centre and 1 point on a share nine times in ten, but another choice of orbitals often changes a share by 10 to 60% of itself, and typically moves a centre by 0.1 eV, or by 0.3 for an early metal's d and 0.7 for a metal's p."}, "notes": ["Our DFT code projects the states on free atoms' orbitals, made orthogonal by Löwdin's method, and our own script averages over energy, so counts and shares are approximate.", "A shell's centre is the mean energy of the middle 80% of its filled states, over all its element's atoms, and its marks are the means around their 10% and 90% points. Its count includes its share of the bonds, so a formally empty shell has one too.", "Energies are from the Fermi level, and states are counted down to −12 eV, or −17 for Mo 4d and P 3p. A shell may have gaps between its marks, so its centre is a mean and needn't be a level. Weight in a distant band can pull a mark far out, and the centre too.", "Densities of states are of both spins, and are converged to about 5%, except beside narrow peaks and in dips. Those at the Fermi level are averaged over about 0.1 eV, so beside a steep edge they take in its tail.", "The rest of the states lies in shells that aren't named, such as most elements' outer s, or in no orbital, as between the atoms. Most metals' empty p shells aren't projected on, so their neighbours' counts and shares take in part of that weight."], "caution": "The crystal's structure or ground state is in some doubt; see the notes after the results.", "structure": {"cell": {"a": 3.294, "c": 11.11}, "sites": [["Mo", "2b", 0, 0, 0.25], ["Co", "2a", 0, 0, 0], ["P", "4f", "1/3", "2/3", 0.1086]], "relaxed_in": "r²SCAN", "starting_structure": "a calculated one from the Materials Project"}, "values": {"filled_shells": {"Mo 4d": {"electrons_per_atom": 5.5, "centre_eV": -3.31, "lower_mark_eV": -7.9, "upper_mark_eV": -1.0}, "Co 3d": {"electrons_per_atom": 8.0, "centre_eV": -2.32, "lower_mark_eV": -5.0, "upper_mark_eV": -0.8}, "P 3p": {"electrons_per_atom": 3.5, "centre_eV": -4.87, "lower_mark_eV": -7.4, "upper_mark_eV": -2.3}}, "states_at_the_fermi_level_per_eV_per_atom": 0.45, "mean_states_per_eV_per_atom_in_ranges_from_the_fermi_level": {"−1.5 to 0 eV": 0.76, "−0.3 to 0 eV": 0.42, "0 to 0.3 eV": 0.42, "0 to 1.5 eV": 0.4}, "shares_at_the_fermi_level_percent": {"Co 3d": 42, "Mo 4d": 28, "P 3p": 23, "the rest": 6}, "states_at_the_fermi_level_per_eV_per_atom_of_its_element": {"Mo 4d": 0.52, "Co 3d": 0.77, "P 3p": 0.21}}, "ground_state": {"method": "r²SCAN", "program": "our DFT code", "energy_above_hull_meV_per_atom": 0, "magnetic_order": "none"}, "notes_on_the_results": {"notes": ["Within 1.5 eV of the Fermi level the density of states, per eV and atom and averaged over about 0.1 eV, is highest (1.58) at the lower end of that range. Within 1.5 eV of the Fermi level it is lowest (0.23) at +0.70 eV.", "The remaining notes are on the crystal's structure and ground state.", "Learned potentials relaxed some other structures of this formula and put them higher, and DFT didn't calculate them, so one may still be lower."]}, "run_times": {"this_property": ["Our DFT code, r²SCAN single point with density of states (8 atoms, 576 k-points, 3,174-point k-mesh for the density of states): 18 s on 4 vCPUs (AMD EPYC)."]}}